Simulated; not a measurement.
{"film": "amorphous In–Ga oxide (In:Ga = 2:1)", "defect": "an oxygen vacancy", "method": "Plane-wave PAW DFT in VASP 6.6.1, with the potentials In_d, Ga_d_GW, Zn, O and H, at 450 eV, in a periodic amorphous cell of about 72 metal atoms, made self-consistent at the one k-point (¼, ¼, ¼). Each run begins with a rough one in PBEsol, which in a charged cell gives a BRMIX warning, as it starts from neutral atoms. Every run is a single point at a structure that r²SCAN relaxed in our DFT code, in a cell that a learned potential had quenched. A defect's structure is a minimum from a search about one site. It needn't be the lowest there, nor its charge the stable one. The cell has one defect for about 100 O, and a uniform background cancels any charge. Its O are matched to the perfect film's by the least movement, which also names any vacant site, and a distance from the defect is from the nearest of that site and its H. The O K edge is the absorption of X-rays by one O's 1s electron, in the dipole approximation, as the mean of three polarisations. The cell is made self-consistent, without spin, with a whole 1s electron or half of one taken from that O and from the cell, in the meta-GGA r²SCAN or LAK. With that density held, the empty levels are found at four special k-points. A line's energy is its level, plus the cost in total energy of the whole hole in the same functional, plus one constant for each method, which puts crystalline ZnO's highest peak at 537.6 eV, the median of seven published spectra, which span 1.1 eV. Lines are Gaussians, 1 eV wide at half height, and there are no vibrations or excitations of a second electron. Everything is for 528 to 548 eV. The edge is where the cross-section first reaches 0.25 Mb, the mean energy is weighted by it, and a peak is a maximum that stands out by 3% of the highest. An initial-state shift is the depth of r²SCAN's 1s level with no hole, less the mean in the perfect cell. For that, the levels of the half of the atoms that lie furthest from the defect are aligned with the perfect cell's. The O is the hydroxyl's, or at a vacancy the one within 4 Å whose level the vacancy changes most, up or down. It's compared with the O at the same site of the perfect film. A film's spectrum would be the mean over all its O. In, Ga and Zn count as bonded to O within 2.65, 2.35 and 2.5 Å, and to H within 2.45, 2.2 and 2.25, and H to O within 1.3.", "film's_making": "The film is modelled by 8 cubic, periodic and stoichiometric cells of 180 atoms, with no surface and no hydrogen of their own. A learned potential cooled each from a melt, at 10 K/ps from 1,900 to 700 K, at no pressure. r²SCAN relaxed the cells to zero pressure, though a cube keeps a shear stress of about 1 GPa, and aged them: it put a vacancy (neutral, and +2) or a proton at each O, or a hydride beside each metal atom, relaxed, undid that and relaxed again, and kept any form that was over 0.04 eV lower with no O–O or metal–metal bond. A wider search can still find lower ones. A sputtered or ALD film isn't made so, and its structure may differ.", "known_errors": "At three sites in r²SCAN with a whole hole, a 3×3×3 mesh in place of the four k-points changed the cross-section by 1% on average, and moved the edge and peaks by at most 0.1 eV, though a faint peak can come or go. No larger cell was tried, and no second code has repeated a spectrum.", "lab_check": "Six measured peaks of crystalline β-Ga₂O₃, In₂O₃ and Mg(OH)₂ were compared with our nearest ones. On the scale that we had fixed beforehand, from the highest peaks of ZnO and MgO, r²SCAN's with a whole hole were 1.0 eV off on average, or 30% of the peaks' spacing, which misses our bar of 15%. That matched different peaks of MgO, so after seeing the spectra we set the scale here on ZnO alone. On it the miss is 0.5 eV (15%) with a whole hole in either functional, which is no fresh test. Half a hole does as well on the oxides, but gives no separate first peak in the hydroxide. The heights weren't checked, and we found no measured spectrum of a film like these or of a defect.", "series": "O K edges: oxygen vacancies in amorphous In–Ga oxide (In:Ga = 2:1)", "cell": {"name": "cell 3, site 146", "atoms_with_no_defect": "In48 Ga24 O108", "side_Å": 13.19, "film's_density_g/cm³": 6.44}, "charge": "0", "metals_about_the_vacant_site_in_the_perfect_film": "In4", "atoms_within_4_Å_of_the_defect_or_described_below,_by_their_numbers_in_this_cell,_xyz_in_Å": "the vacant site: 0.00 0.00 0.00; In 0: 0.17 -0.50 1.55; In 22: -1.45 1.58 0.18; In 42: -1.18 -1.52 -1.14; O 131: 2.47 -0.66 0.43; In 21: 2.01 -0.27 -1.62; O 84: -1.83 0.43 -1.84; O 175: -1.85 -1.82 0.90; O 169: 0.32 -1.06 -2.65; O 153: 1.33 2.31 1.43; O 76: 2.31 1.73 -1.11; O 93: -2.52 0.57 2.00; O 90: -0.07 -3.21 -0.65; O 89: 0.41 -2.50 2.10; O 134: 0.01 0.58 3.35; O 107: -0.51 3.22 -1.09; In 37: 3.14 1.40 0.95; O 117: -1.04 3.21 1.66; Ga 64: -0.86 -3.50 1.19; Ga 59: 0.26 2.40 3.02; In 44: -0.78 0.57 -3.77; O 136: -3.67 1.56 -0.14; Ga 60: 1.38 3.10 -2.10", "about_this_form": ["In r²SCAN this form's highest filled level lies 0.3 to 0.7 eV under the conduction edge. "], "O": "atom 175", "is": "the most changed O within 4 Å", "neighbours_(and_how_many_O_each_metal_has)": "Ga at 1.88 Å (5 O), Ga at 1.98 Å (6 O), In at 2.18 Å (5 O), In at 2.50 Å (4 O)", "from_the_defect_Å": 2.75, "in_the_perfect_film": "Ga at 1.82 Å (5 O), Ga at 1.91 Å (6 O), In at 2.15 Å (6 O)", "moved_from_there_Å": 0.22, "initial-state_shift_in_r²SCAN_eV": -0.03, "of_which_the_change_from_the_perfect_film_eV": 0.55, "absorption_in_the_perfect_film": {"cross-section_in_Mb_at_every_0.5_eV_from_528_eV": {"r²SCAN, whole hole": "0.00 0.00 0.00 0.00 0.01 0.02 0.06 0.12 0.21 0.35 0.58 0.77 0.78 0.86 0.94 0.80 0.60 0.50 0.48 0.52 0.57 0.63 0.77 0.89 0.86 0.83 0.85 0.82 0.69 0.55 0.48 0.46 0.45 0.44 0.40 0.36 0.32 0.30 0.30 0.30 0.32", "r²SCAN, half a hole": "0.00 0.00 0.00 0.01 0.02 0.05 0.09 0.14 0.20 0.32 0.55 0.68 0.69 0.86 0.95 0.86 0.71 0.58 0.55 0.58 0.59 0.67 0.82 0.91 0.97 1.06 1.11 1.05 0.88 0.71 0.62 0.58 0.59 0.59 0.53 0.45 0.39 0.38 0.36 0.38 0.38", "LAK, whole hole": "0.00 0.00 0.00 0.00 0.01 0.02 0.06 0.13 0.22 0.37 0.58 0.73 0.73 0.83 0.93 0.77 0.58 0.49 0.46 0.50 0.54 0.59 0.73 0.85 0.83 0.80 0.82 0.80 0.69 0.56 0.49 0.46 0.44 0.43 0.39 0.35 0.31 0.29 0.29 0.30 0.32"}, "peaks_in_eV_(and_Mb)": {"r²SCAN, whole hole": "534.9 (0.94), 539.6 (0.89)", "r²SCAN, half a hole": "534.9 (0.95), 541.0 (1.11)", "LAK, whole hole": "534.9 (0.93), 539.6 (0.85)"}, "edge_eV": {"r²SCAN, whole hole": 532.17, "r²SCAN, half a hole": 532.28, "LAK, whole hole": 532.11}, "mean_energy_eV": {"r²SCAN, whole hole": 539.09, "r²SCAN, half a hole": 539.48, "LAK, whole hole": 539.09}}, "absorption_with_the_defect": {"cross-section_in_Mb_at_every_0.5_eV_from_528_eV": {"r²SCAN, whole hole": "0.00 0.00 0.00 0.00 0.01 0.04 0.10 0.21 0.31 0.41 0.55 0.76 0.86 0.89 0.96 0.87 0.68 0.53 0.53 0.56 0.54 0.54 0.57 0.67 0.77 0.76 0.76 0.79 0.74 0.60 0.49 0.40 0.37 0.38 0.36 0.32 0.29 0.28 0.30 0.31 0.32", "r²SCAN, half a hole": "0.00 0.00 0.00 0.02 0.06 0.10 0.18 0.26 0.33 0.41 0.57 0.75 0.82 0.94 1.05 0.95 0.75 0.64 0.64 0.64 0.62 0.61 0.65 0.77 0.87 0.93 0.97 0.96 0.90 0.77 0.59 0.50 0.50 0.49 0.44 0.38 0.35 0.35 0.35 0.36 0.38", "LAK, whole hole": "0.00 0.00 0.00 0.00 0.01 0.05 0.11 0.21 0.31 0.42 0.56 0.76 0.82 0.87 0.93 0.81 0.62 0.52 0.53 0.54 0.52 0.52 0.55 0.64 0.72 0.73 0.72 0.76 0.72 0.60 0.49 0.40 0.36 0.37 0.34 0.31 0.29 0.28 0.30 0.31 0.32"}, "peaks_in_eV_(and_Mb)": {"r²SCAN, whole hole": "535.0 (0.96), 541.6 (0.79)", "r²SCAN, half a hole": "535.0 (1.05), 541.2 (0.97)", "LAK, whole hole": "534.9 (0.93), 537.3 (0.54), 541.6 (0.76)"}, "edge_eV": {"r²SCAN, whole hole": 531.68, "r²SCAN, half a hole": 531.42, "LAK, whole hole": 531.66}, "mean_energy_eV": {"r²SCAN, whole hole": 538.8, "r²SCAN, half a hole": 538.99, "LAK, whole hole": 538.8}}, "change_from_the_perfect_film_eV": {"edge": {"r²SCAN, whole hole": -0.49, "r²SCAN, half a hole": -0.86, "LAK, whole hole": -0.45}, "mean energy": {"r²SCAN, whole hole": -0.29, "r²SCAN, half a hole": -0.49, "LAK, whole hole": -0.29}}, "run_times": ["r²SCAN ground state, with core levels and field gradients, in VASP, 2 runs (179 to 180 atoms): 734 to 1,109 s each on 16 vCPUs (AMD EPYC).", "r²SCAN single point with a core hole, and its absorption at that density, in VASP, 2 runs (179 to 180 atoms): 2,388 to 2,565 s each on 16 vCPUs (AMD EPYC).", "r²SCAN single point with half a core hole, and its absorption at that density, in VASP, 2 runs (179 to 180 atoms): 1,625 to 2,869 s each on 16 vCPUs (AMD EPYC).", "LAK single point with a core hole, and its absorption at that density, in VASP, 2 runs (179 to 180 atoms): 3,068 to 4,173 s each on 16 vCPUs (AMD EPYC, Intel Xeon).", "LAK ground state, with core levels and field gradients, in VASP, 2 runs (179 to 180 atoms): 531 to 1,171 s each on 16 vCPUs (AMD EPYC)."]}